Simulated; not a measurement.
{"formula": "In2F3", "space_group": "C2/m", "property": "large polarons", "method": {"name": "r²SCAN, by Fröhlich's model and Feynman's solution of it, from the band masses, the Born charges and the vibrations at Γ", "program": "dft", "known_error": "In our tests on six simple semiconductors and halides, the electrons' coupling lay within 20% of the value that follows from measurements in five (listed by Devreese, arXiv:cond-mat/0004497) and was half of it in CuCl (whose measured phonon we took from memory), and holes, edges of d or f bands and compounds of Pb, Bi or Po weren't tested."}, "notes": ["Spin–orbit coupling is left out. Where an edge is made of the levels of In, other than s levels, it can change that carrier's mass severalfold, and the other values change with the mass.", "Masses are in electron masses, at the polar phonons' energy from each band edge, and α is the Fröhlich coupling. The model leaves out short-range forces, which can trap a carrier whatever its α.", "Here k is in the reciprocal vectors of the cell that is given.", "The remaining notes are on the crystal's structure and ground state.", "The gap of a halide in r²SCAN is typically 25 to 35% too narrow, by our tests."], "caution": "Some of these results are doubtful; see the notes after them.", "structure": {"cell": {"a": 15.227, "b": 4.276, "c": 5.999, "beta": 112.8}, "sites": [["In", "4i", 0.0349, 0, 0.2507], ["In", "4i", 0.2676, 0, 0.7979], ["F", "4i", 0.0874, 0, 0.6434], ["F", "4i", 0.1932, 0, 0.377], ["F", "4i", 0.438, 0, 0.6792]], "relaxed_in": "r²SCAN", "starting_structure": "a calculated one from the Alexandria database"}, "values": {"electron_frohlich_coupling": 3.32, "electron_polaron_binding_meV": 107, "electron_polaron_mass_m_e": 1.3, "hole_frohlich_coupling": 4.29, "hole_polaron_binding_meV": 140, "hole_polaron_mass_m_e": null, "mean_longitudinal_polar_phonon_meV": 31}, "ground_state": {"method": "r²SCAN", "program": "dft", "energy_above_hull_meV_per_atom": 1, "magnetic_order": "none"}, "notes_on_the_results": {"notes": ["ε∞ is 4.26 and ε₀ is 22.0, and 1/ε∞ − 1/ε₀, as a mean over directions, is 0.186. The longitudinal polar modes that screen most lie between 12 and 51 meV. One mean stands for them only roughly.", "Electrons, at the zone-boundary point k = (0, 0, 0.5): the conductivity mass is 0.63, and α uses ⟨√m⟩² = 0.65. Summed over the polar modes, α is 3.32, and with a mean phonon of 31 meV the length √(ħ/2mω) is 13.8 Å. The polaron is bound by 107 meV, and its mass is 1.3.", "Holes, at the zone-boundary point k = (1, 0, 0): the conductivity mass is 0.80, and α uses ⟨√m⟩² = 1.1. Summed over the polar modes, α is 4.29, and with a mean phonon of 31 meV the length √(ħ/2mω) is 10.8 Å. The polaron is bound by 140 meV, and its mass is 4.8. With the band's anisotropy, the coupling is taken to add to the polaron's mass as α = 5.79 would in a round band. By direction and band, the masses run from about 0.34 to 4.4 or more, so one mass stands for them only roughly. The polaron's mass counts as no value, since at so strong a coupling it rises steeply with any error in α, and the carrier may trap itself.", "With so narrow a calculated gap, ε∞ and a light band's mass can be far off, and the polarons' values with them."]}, "run_times": {"this_property": ["r²SCAN DFPT Γ-point phonons, permittivity and Born charges with their ground state (10 atoms, 100 k-points, further k-points of its own for the field's response): 2.1 min on 16 vCPUs (Intel Xeon).", "r²SCAN DFPT Γ-point phonons with their ground state (10 atoms, 320 k-points): 38 s on 16 vCPUs (Intel Xeon).", "r²SCAN single point with band energies, 2 runs (10 atoms, 48 k-points, bands at 105 k-points): 9 s each on 4 vCPUs (AMD EPYC).", "Together these used 45 vCPU-minutes."]}}